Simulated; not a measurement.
{"formula": "LaZn3Si2", "space_group": "C2/m", "property": "Bader charges", "method": {"name": "r²SCAN, with Bader's analysis of the density", "program": "our DFT code", "known_error": "In our tests on over 100 crystals, our DFT code's and VASP's mean charges of an element differed by 0.01 e in the median, and by about 0.3 e at most, in perchlorates, where our DFT code's match a calculation with all the electrons."}, "notes": ["Sites are numbered by element in the order of the structure's list, and are given only where an element's atoms differ by 0.05 e or more.", "A Bader charge is not an oxidation state: in a salt it's usually smaller, and in an alloy it also counts how the atoms share the space.", "Our own script averages the atoms' charges, and gives any maximum of the density on a bond between two like atoms of a non-metal or metalloid to those atoms.", "Electrons between the atoms, as in an electride, count as an atom's unless the density has a maximum there."], "values": {"mean_charges_e": {"La": 1.44, "Zn": 0.0, "Si": -0.73}, "charges_of_unlike_sites_e": {"Zn1": 0.04, "Zn2": 0.08, "Zn3": -0.11, "Si1": -0.76, "Si2": -0.69}, "mean_basin_volumes_Å3": {"La": 22.2, "Zn": 15.9, "Si": 20.5}}, "structure": {"cell": {"a": 15.64, "b": 4.187, "c": 7.388, "beta": 113.79}, "sites": [["La", "4i", 0.1501, 0, 0.0771], ["Zn", "4i", 0.0355, 0, 0.3713], ["Zn", "4i", 0.3249, 0, 0.5615], ["Zn", "4i", 0.3749, 0, 0.2559], ["Si", "4i", 0.192, 0, 0.6674], ["Si", "4i", 0.4878, 0, 0.8312]], "relaxed_in": "r²SCAN", "starting_structure": "a calculated one from the Alexandria database"}, "ground_state": {"method": "r²SCAN", "program": "our DFT code", "energy_above_hull_meV_per_atom": 116, "magnetic_order": "none"}, "run_times": {"this_property": ["Our DFT code, r²SCAN single point with Bader charges (12 atoms, 432 k-points): 22 s on 16 vCPUs (AMD EPYC)."]}}